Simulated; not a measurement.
{"formula": "C11H8IN3O", "space_group": "P-1", "property": "refractive index and optical absorption", "method": {"name": "r²SCAN+rVV10 by independent particles, moved to HSE06's gap, without excitons, local fields, phonons or spin–orbit coupling", "program": "dft", "known_error": "In our tests on three crystals of molecules or rare-gas atoms the refractive index was 6 to 9% too high, partly because their relaxed cells are denser than the measured ones."}, "notes": ["Local fields, which are strong in a molecule or a molecular ion, would lower the index most along its bonds, and can halve the birefringence, though they hardly changed a carbonate's. If p, d or f levels of I form a band edge, spin–orbit coupling mixes them, which can brighten a weak or forbidden transition, though not one that parity forbids, and can shrink the spread between polarisations.", "The onsets rest on HSE06's gap, which is too narrow in such crystals, and leave out excitons, which lower a real edge and so take back much of that error, or reverse it. In our two tests, that gap lay 0.3 and 0.4 eV above the measured edge of absorption.", "Coordinates of k are in the reciprocal axes of the conventional cell.", "The remaining notes are on the crystal's structure and ground state.", "In a crystal of molecules, the gap in r²SCAN+rVV10 was typically 35 to 45% narrower than by G₀W₀ in our tests."], "structure": {"cell": {"a": 5.887, "b": 7.419, "c": 12.852, "alpha": 80.42, "beta": 84.88, "gamma": 68.51}, "sites": [["C", "2i", 0.0167, 0.0048, 0.2107], ["C", "2i", 0.0418, 0.518, 0.2202], ["C", "2i", 0.0856, 0.905, 0.3112], ["C", "2i", 0.0909, 0.1242, 0.6147], ["C", "2i", 0.17, 0.5919, 0.6441], ["C", "2i", 0.1694, 0.4006, 0.8382], ["C", "2i", 0.1799, 0.6998, 0.5356], ["C", "2i", 0.2269, 0.9237, 0.8158], ["C", "2i", 0.3365, 0.0468, 0.6416], ["C", "2i", 0.3814, 0.5105, 0.7027], ["C", "2i", 0.4045, 0.947, 0.7414], ["H", "2i", 0.1556, 0.0221, 0.1529], ["H", "2i", 0.1664, 0.3226, 0.9174], ["H", "2i", 0.176, 0.2583, 0.4702], ["H", "2i", 0.2125, 0.5315, 0.1875], ["H", "2i", 0.2755, 0.8463, 0.3309], ["H", "2i", 0.4045, 0.1127, 0.2395], ["H", "2i", 0.4737, 0.0688, 0.5842], ["H", "2i", 0.4495, 0.4751, 0.3311], ["O", "2i", 0.3692, 0.721, 0.4983], ["N", "2i", 0.0367, 0.2303, 0.5138], ["N", "2i", 0.0418, 0.4227, 0.3175], ["N", "2i", 0.3817, 0.4141, 0.7999], ["I", "2i", 0.3343, 0.7838, 0.9685]], "relaxed_in": "r²SCAN+rVV10", "starting_structure": "a measured one from the Crystallography Open Database"}, "values": {"refractive_index_at_long_wavelengths": 1.92, "electronic_permittivity": 3.67, "refractive_index_at_589_nm": 2.0, "refractive_index_at_589_nm_by_polarisation": {"at 23° from b": 1.61, "at 18° from a": 2.0, "at 32° from c": 2.34}, "birefringence_at_long_wavelengths": 0.6, "birefringence_at_589_nm": 0.731, "abbe_number": 11, "onset_of_direct_absorption_at_1_per_μm_eV": 3.03, "onset_above_band_gap_eV": 0.02, "onset_of_direct_absorption_at_10_per_μm_eV": 3.22, "direct_absorption_at_589_nm_per_μm": 0, "efficiency_of_an_ideal_solar_cell_0.5_μm_thick_by_direct_absorption_percent": 4.2}, "ground_state": {"method": "r²SCAN+rVV10", "program": "dft", "energy_above_hull_meV_per_atom": 281, "magnetic_order": "none"}, "notes_on_the_results": {"notes": ["Every transition is moved up by 0.77 eV, which makes the least direct gap 3.03 eV, as in HSE06. The band gap in HSE06 is 3.01 eV, and without phonons nothing is absorbed between the two.", "The transition across r²SCAN+rVV10's least direct gap, at a point near k = (0.03, 0.18, 0.47), is weak: its Kane energy 2|p|²/m is 0.08 eV, as a mean over polarisations. The first transition at that point whose mean Kane energy is 1 eV or more lies 1.58 eV higher.", "Some polarisation reaches 1 per μm at 3.03 eV, and at 3.92 eV all of them do, a spread of 0.89 eV. The first polarisation lies at 29° from c and the last at 26° from a, 80° apart.", "Up to 10 eV, the mean ε₂, smoothed by 0.1 eV, has 7 peaks, of which the lowest in energy and the most prominent are 1.4 at 3.3 eV, 4.4 at 5.0 eV, 3.2 at 6.1 eV and 3.3 at 8.4 eV.", "Sunlight (AM1.5G) offers 1.8 mA/cm² above the band gap of 3.01 eV, of which a film 500 nm thick on a mirror, with no reflection at its front, absorbs 1.7. With only the radiative loss of a perfect absorber with that gap, a film's efficiency would be 4.2%.", "The remaining notes are on the crystal's structure and ground state.", "Its volume ends 7% smaller than in the measured structure from which it began. The calculation leaves out thermal and zero-point expansion."]}, "run_times": {"this_property": ["HSE06 single point with band energies (48 atoms, 24 k-points, bands at 8 k-points): 21 s on 32 vCPUs (AMD EPYC).", "r²SCAN+rVV10 single point with independent-particle optics (48 atoms, 40 k-points, 20-point k-mesh for the optics, 211 bands, k·p interpolation between the k-points): 55 s on 16 vCPUs (Intel Xeon).", "r²SCAN+rVV10 single point with independent-particle optics (48 atoms, 40 k-points, 1 k-point for the optics, 64 empty bands): 31 s on 16 vCPUs (Intel Xeon).", "Together these used 34 vCPU-minutes."]}}